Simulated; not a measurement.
{"formula": "Li2PbGeS4", "space_group": "I-42m", "property": "the gap in a hybrid whose share of exact exchange follows the crystal's screening", "method": {"name": "a dielectric-dependent hybrid, starting from the crystal as relaxed in r²SCAN", "program": "dft", "run_in": "DD-r²SCANH with spin–orbit coupling", "in_general": "DD-r²SCANH is r²SCAN with a share 1/ε∞ of exact exchange at every range. Elements beyond Ni bring spin–orbit coupling, except beside some lanthanides. Zero-point motion, narrowing wide gaps by up to 1 eV, is omitted. Allowing for both, over 39 solids (Riemelmoser et al., 2026, Nat. Commun. 17, 8323) its mean error was 0.1 eV for gaps under 4.5 eV and 0.4 above. HSE06 rivals it only below 2 eV. The DFT code gives the permittivity and the levels, and our own scripts find the band edges among them.", "caveats": ["This hybrid has no fitted number, but its authors chose r²SCAN as its base by agreement with measured band gaps, and this crystal may have been among those compared."]}, "notes": ["The DFT code calculated the crystal as relaxed in r²SCAN, with no atom moved, in the dielectric-dependent hybrid DD-r²SCANH, which here is r²SCAN with 14.9% exact exchange at every range."], "structure": {"cell": {"a": 6.523, "c": 7.871}, "sites": [["Li", "4d", 0, 0.5, 0.25], ["Pb", "2a", 0, 0, 0], ["Ge", "2b", 0, 0, 0.5], ["S", "8i", 0.197, 0.197, 0.3388]], "relaxed_in": "r²SCAN", "starting_structure": "a measured one from the Crystallography Open Database"}, "values": {"band_gap_by_DD-r²SCANH_in_eV": 2.48, "excess_of_the_least_direct_gap_over_the_band_gap_by_DD-r²SCANH_in_eV": 0.06, "electronic_permittivity_by_r²SCAN": 6.7}, "notes_on_the_results": {"notes": ["That share is the inverse of the electronic permittivity, which by perturbation theory in r²SCAN is 6.70, the mean of the principal values 6.68, 6.68 and 6.74.", "Band gap in DD-r²SCANH, with spin–orbit coupling: 2.48 eV, indirect, from the zone-boundary point k = (0.5, 0, 0.5) to a point near k = (0.75, 0, 0). The least direct gap is 2.54 eV, at a point near k = (0.75, 0, 0). Without the coupling the band gap is 3.42 eV. Here k is in the reciprocal axes of the conventional cell."]}, "run_times": {"this_calculation": ["r²SCAN DFPT permittivity and Born charges with their ground state (8 atoms, 5×5×5 k-mesh, 6×6×6 k-mesh for the field's response in a reduced basis): 1.7 min on 16 vCPUs (AMD EPYC).", "r²SCAN-based global hybrid single point with band energies (8 atoms, 75 k-points, bands at 9 k-points): 2.1 min on 16 vCPUs (Intel Xeon).", "r²SCAN-based global hybrid+SOC single point with band energies (8 atoms, 75 k-points, bands at 3 k-points): 1.7 min on 16 vCPUs (AMD EPYC).", "Together these used 89 vCPU-minutes."]}}